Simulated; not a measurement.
{"formula": "NaBa2CuH6", "space_group": "Fm-3m", "property": "band gap", "method": {"name": "HSE06, without phonons or spin–orbit coupling, but for the values that name the coupling", "program": "dft", "known_error": "In our tests on 80 compounds of Cu or Ag, HSE06 missed the measured gap by 0.35 eV on average, and was usually too narrow."}, "structure": {"cell": {"a": 8.122}, "sites": [["Na", "4a", 0, 0, 0], ["Ba", "8c", 0.25, 0.25, 0.25], ["Cu", "4b", 0.5, 0.5, 0.5], ["H", "24e", 0.2744, 0, 0]], "relaxed_in": "r²SCAN", "starting_structure": "a calculated one from the Alexandria database"}, "values": {"band_gap_eV": 1.69, "gap_type": "direct", "valence_top_at": "X", "conduction_bottom_at": "X", "least_direct_gap_eV": 1.69, "band_gap_with_spin_orbit_eV": 1.69}, "ground_state": {"method": "r²SCAN", "program": "dft", "energy_above_hull_meV_per_atom": 39, "band_gap_eV": 1.08, "magnetic_order": "none"}, "notes_on_the_results": {"notes": ["Spin–orbit coupling doesn't change the gap in r²SCAN on this structure, and so is taken not to change HSE06's."]}, "run_times": {"this_property": ["HSE06 single point with band energies (10 atoms, 5×5×5 k-mesh, bands at 2 k-points): 13 s on 16 vCPUs (Intel Xeon).", "r²SCAN+SOC single point with band energies (10 atoms, 4×4×4 k-mesh, with a search for the band edges over many further k-points): 8 s on 16 vCPUs (Intel Xeon).", "Together these used 5.6 vCPU-minutes.", "Of these, the runs added for a study of the band edges with spin–orbit coupling (methods run: r²SCAN+SOC) used 2.1 vCPU-minutes.", "A calculation may also rest on runs that weren't added for it."]}}